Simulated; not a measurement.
{"series": "Cu adatoms at a close-packed step of Cu(100), with a solute in its edge", "what_changes": "the solute", "about": "These values are gathered from the members' own records, and the series may have further members that aren't given here. A pair of members is compared in the methods that have both. The methods disagree on it if two put it in opposite orders, each by more than any stated margin, and it's otherwise too close to tell if one is within that margin. Signs are counted likewise. A percentage is null where the mean size is within the margin. Agreement between methods doesn't show that they're right.", "quantities": [{"quantity": "barrier for hopping along the step's foot, in eV", "methods_and_checks": ["Plane-wave PAW in the DFT code. Sites and paths were searched on a learned potential that was corrected to each member's first method, and were converged in every semilocal one, while any hybrid's values are single points. The steps lie only four to six rows apart, and wider terraces weren't tried. That, the slab's thinness and its k-mesh can each move a small value by a large part of itself. A barrier for hopping is the highest saddle on the lowest route that was found from the adatom's lowest site to a copy of it, less that site's energy. Against 5 measured barriers along steps, r²SCAN+rVV10's median error is 35% (0.27 eV), and against 10 measured Ehrlich–Schwoebel barriers it is 0.15 eV (120% of their mean size), with 0.68 eV the worst. PBEsol's are 39% and 136%, and RPBE's 30% and 98%. Always guessing the median measured value would err by 18% and 0.05 eV (44%), so both miss our marks. It was noticed afterwards that one measured descent probably counts from a trap at the step's brink. Counted so, r²SCAN+rVV10's median error falls to 0.10 eV (85%), which still misses. Real steps have kinks, at which descent can be easier."], "members": [{"member": "none", "r²SCAN+rVV10": 0.391, "PBEsol": 0.389, "RPBE": 0.313}, {"member": "Mg", "note": "Its own record lists a doubt, and the adatom is only metastable on the surface.", "r²SCAN+rVV10": 0.587, "PBEsol": 0.581, "RPBE": 0.438}, {"member": "Al", "r²SCAN+rVV10": 0.342, "PBEsol": 0.346, "RPBE": 0.239}, {"member": "Si", "r²SCAN+rVV10": 0.43, "PBEsol": 0.417, "RPBE": 0.373}, {"member": "Ti", "PBEsol": 0.43, "r²SCAN+rVV10": 0.486, "RPBE": 0.322}, {"member": "Mn", "PBEsol": 0.412, "r²SCAN+rVV10": 0.461, "RPBE": 0.319}, {"member": "Co", "PBEsol": 0.373, "r²SCAN+rVV10": 0.364, "RPBE": 0.297}, {"member": "Ni", "r²SCAN+rVV10": 0.397, "PBEsol": 0.396, "RPBE": 0.326}, {"member": "Zn", "r²SCAN+rVV10": 0.404, "PBEsol": 0.408, "RPBE": 0.326}, {"member": "Ge", "r²SCAN+rVV10": 0.394, "PBEsol": 0.384, "RPBE": 0.328}, {"member": "Ru", "PBEsol": 0.337, "r²SCAN+rVV10": 0.312, "RPBE": 0.279}, {"member": "Ag", "note": "Its own record lists a doubt, and the adatom is only metastable on the surface.", "r²SCAN+rVV10": 0.492, "PBEsol": 0.477, "RPBE": 0.404}, {"member": "Sn", "note": "Its own record lists a doubt, and the adatom is only metastable on the surface.", "r²SCAN+rVV10": 0.418, "PBEsol": 0.421, "RPBE": 0.334}, {"member": "Ta", "note": "Its own record lists a doubt.", "PBEsol": 0.26, "r²SCAN+rVV10": 0.296, "RPBE": 0.131}, {"member": "W", "PBEsol": 0.258, "r²SCAN+rVV10": 0.292, "RPBE": 0.235}], "agreement": {"margin": 0.02, "all methods": {"on_each_member's_sign": {"agree": 15, "disagree": 0}, "on_each_pair's_order": {"agree": 72, "disagree": 3, "too_close_to_tell": 30}}, "PBEsol against r²SCAN+rVV10": {"on_each_member's_sign": {"agree": 15, "disagree": 0}, "on_each_pair's_order": {"agree": 82, "disagree": 0, "too_close_to_tell": 23}, "mean_difference": -0.0118, "mean_absolute_difference_as_percent_of_the_mean_size": 4.4, "mean_absolute_difference_in_changes_between_members_as_percent_of_their_mean_size": 27.9}, "RPBE against r²SCAN+rVV10": {"on_each_member's_sign": {"agree": 15, "disagree": 0}, "on_each_pair's_order": {"agree": 74, "disagree": 3, "too_close_to_tell": 28}, "mean_difference": -0.0935, "mean_absolute_difference_as_percent_of_the_mean_size": 23.1, "mean_absolute_difference_in_changes_between_members_as_percent_of_their_mean_size": 51.1}}}, {"quantity": "Ehrlich–Schwoebel barrier, by a hop, in eV", "methods_and_checks": ["Plane-wave PAW in the DFT code. Sites and paths were searched on a learned potential that was corrected to each member's first method, and were converged in every semilocal one, while any hybrid's values are single points. The steps lie only four to six rows apart, and wider terraces weren't tried. That, the slab's thinness and its k-mesh can each move a small value by a large part of itself. An Ehrlich–Schwoebel barrier is the descent's saddle less that of the terrace's hop. Against 5 measured barriers along steps, r²SCAN+rVV10's median error is 35% (0.27 eV), and against 10 measured Ehrlich–Schwoebel barriers it is 0.15 eV (120% of their mean size), with 0.68 eV the worst. PBEsol's are 39% and 136%, and RPBE's 30% and 98%. Always guessing the median measured value would err by 18% and 0.05 eV (44%), so both miss our marks. It was noticed afterwards that one measured descent probably counts from a trap at the step's brink. Counted so, r²SCAN+rVV10's median error falls to 0.10 eV (85%), which still misses. Real steps have kinks, at which descent can be easier."], "members": [{"member": "none", "r²SCAN+rVV10": 0.343, "PBEsol": 0.324, "RPBE": 0.222}, {"member": "Mg", "note": "Its own record lists a doubt, and the adatom is only metastable on the surface.", "r²SCAN+rVV10": 0.239, "PBEsol": 0.224, "RPBE": 0.058}, {"member": "Al", "r²SCAN+rVV10": 0.113, "PBEsol": 0.079, "RPBE": -0.062}, {"member": "Si", "r²SCAN+rVV10": 0.041, "PBEsol": -0.014, "RPBE": -0.111}, {"member": "Ti", "PBEsol": -0.005, "r²SCAN+rVV10": 0.035, "RPBE": -0.161}, {"member": "Mn", "PBEsol": 0.189, "r²SCAN+rVV10": 0.248, "RPBE": 0.044}, {"member": "Co", "PBEsol": 0.122, "r²SCAN+rVV10": 0.278, "RPBE": 0.12}, {"member": "Ni", "r²SCAN+rVV10": 0.094, "PBEsol": 0.087, "RPBE": 0.007}, {"member": "Zn", "r²SCAN+rVV10": 0.367, "PBEsol": 0.341, "RPBE": 0.207}, {"member": "Ge", "r²SCAN+rVV10": 0.275, "PBEsol": 0.226, "RPBE": 0.123}, {"member": "Ru", "PBEsol": -0.085, "r²SCAN+rVV10": 0.059, "RPBE": -0.121}, {"member": "Ag", "note": "Its own record lists a doubt, and the adatom is only metastable on the surface.", "r²SCAN+rVV10": 0.468, "PBEsol": 0.439, "RPBE": 0.328}, {"member": "Sn", "note": "Its own record lists a doubt, and the adatom is only metastable on the surface.", "r²SCAN+rVV10": 0.343, "PBEsol": 0.299, "RPBE": 0.198}, {"member": "Ta", "note": "Its own record lists a doubt.", "PBEsol": -0.258, "r²SCAN+rVV10": -0.236, "RPBE": -0.406}, {"member": "W", "PBEsol": -0.344, "r²SCAN+rVV10": -0.23, "RPBE": -0.406}], "agreement": {"margin": 0.02, "all methods": {"on_each_member's_sign": {"agree": 10, "disagree": 4, "too_close_to_tell": 1}, "on_each_pair's_order": {"agree": 92, "disagree": 3, "too_close_to_tell": 10}}, "PBEsol against r²SCAN+rVV10": {"on_each_member's_sign": {"agree": 12, "disagree": 1, "too_close_to_tell": 2}, "on_each_pair's_order": {"agree": 93, "disagree": 3, "too_close_to_tell": 9}, "mean_difference": -0.0542, "mean_absolute_difference_as_percent_of_the_mean_size": 24.1, "mean_absolute_difference_in_changes_between_members_as_percent_of_their_mean_size": 20.8}, "RPBE against r²SCAN+rVV10": {"on_each_member's_sign": {"agree": 10, "disagree": 4, "too_close_to_tell": 1}, "on_each_pair's_order": {"agree": 96, "disagree": 0, "too_close_to_tell": 9}, "mean_difference": -0.16, "mean_absolute_difference_as_percent_of_the_mean_size": 71.1, "mean_absolute_difference_in_changes_between_members_as_percent_of_their_mean_size": 14.1}}}, {"quantity": "Ehrlich–Schwoebel barrier, by exchange, in eV", "methods_and_checks": ["Plane-wave PAW in the DFT code. Sites and paths were searched on a learned potential that was corrected to each member's first method, and were converged in every semilocal one, while any hybrid's values are single points. The steps lie only four to six rows apart, and wider terraces weren't tried. That, the slab's thinness and its k-mesh can each move a small value by a large part of itself. An Ehrlich–Schwoebel barrier is the descent's saddle less that of the terrace's hop. Against 5 measured barriers along steps, r²SCAN+rVV10's median error is 35% (0.27 eV), and against 10 measured Ehrlich–Schwoebel barriers it is 0.15 eV (120% of their mean size), with 0.68 eV the worst. PBEsol's are 39% and 136%, and RPBE's 30% and 98%. Always guessing the median measured value would err by 18% and 0.05 eV (44%), so both miss our marks. It was noticed afterwards that one measured descent probably counts from a trap at the step's brink. Counted so, r²SCAN+rVV10's median error falls to 0.10 eV (85%), which still misses. Real steps have kinks, at which descent can be easier."], "members": [{"member": "none", "r²SCAN+rVV10": 0.052, "PBEsol": 0.054, "RPBE": 0.09}, {"member": "Mg", "note": "Its own record lists a doubt, and the adatom is only metastable on the surface.", "r²SCAN+rVV10": -0.319, "PBEsol": -0.311, "RPBE": -0.198}, {"member": "Al", "r²SCAN+rVV10": -0.071, "PBEsol": -0.089, "RPBE": -0.037}, {"member": "Si", "r²SCAN+rVV10": -0.102, "PBEsol": -0.122, "RPBE": -0.071}, {"member": "Ti", "PBEsol": -0.46, "r²SCAN+rVV10": -0.366, "RPBE": -0.427}, {"member": "Mn", "PBEsol": -0.137, "r²SCAN+rVV10": -0.124, "RPBE": -0.117}, {"member": "Co", "PBEsol": -0.114, "r²SCAN+rVV10": -0.135, "RPBE": -0.047}, {"member": "Ni", "r²SCAN+rVV10": -0.062, "PBEsol": -0.053, "RPBE": -0.008}, {"member": "Zn", "r²SCAN+rVV10": -0.124, "PBEsol": -0.134, "RPBE": -0.103}, {"member": "Ge", "r²SCAN+rVV10": -0.21, "PBEsol": -0.228, "RPBE": -0.161}, {"member": "Ru", "PBEsol": -0.395, "r²SCAN+rVV10": -0.373, "RPBE": -0.277}, {"member": "Ag", "note": "Its own record lists a doubt, and the adatom is only metastable on the surface.", "r²SCAN+rVV10": -0.167, "PBEsol": -0.137, "RPBE": -0.114}, {"member": "Sn", "note": "Its own record lists a doubt, and the adatom is only metastable on the surface.", "r²SCAN+rVV10": -0.247, "PBEsol": -0.255, "RPBE": -0.176}, {"member": "Ta", "note": "Its own record lists a doubt.", "PBEsol": -0.76, "r²SCAN+rVV10": -0.748, "RPBE": -0.731}, {"member": "W", "PBEsol": -0.743, "r²SCAN+rVV10": -0.7, "RPBE": -0.667}], "agreement": {"margin": 0.02, "all methods": {"on_each_member's_sign": {"agree": 14, "disagree": 0, "too_close_to_tell": 1}, "on_each_pair's_order": {"agree": 91, "disagree": 1, "too_close_to_tell": 13}}, "PBEsol against r²SCAN+rVV10": {"on_each_member's_sign": {"agree": 15, "disagree": 0}, "on_each_pair's_order": {"agree": 93, "disagree": 0, "too_close_to_tell": 12}, "mean_difference": -0.0125, "mean_absolute_difference_as_percent_of_the_mean_size": 8.6, "mean_absolute_difference_in_changes_between_members_as_percent_of_their_mean_size": 12.4}, "RPBE against r²SCAN+rVV10": {"on_each_member's_sign": {"agree": 14, "disagree": 0, "too_close_to_tell": 1}, "on_each_pair's_order": {"agree": 95, "disagree": 1, "too_close_to_tell": 9}, "mean_difference": 0.0435, "mean_absolute_difference_as_percent_of_the_mean_size": 20.4, "mean_absolute_difference_in_changes_between_members_as_percent_of_their_mean_size": 19.3}}}, {"quantity": "energy at the step's foot, from the terrace, in eV", "methods_and_checks": ["Plane-wave PAW in the DFT code. Sites and paths were searched on a learned potential that was corrected to each member's first method, and were converged in every semilocal one, while any hybrid's values are single points. The steps lie only four to six rows apart, and wider terraces weren't tried. That, the slab's thinness and its k-mesh can each move a small value by a large part of itself. It is negative where the step's foot binds the adatom more strongly than the terrace does. It wasn't checked against measurements."], "members": [{"member": "none", "r²SCAN+rVV10": -0.466, "PBEsol": -0.446, "RPBE": -0.321}, {"member": "Mg", "note": "Its own record lists a doubt, and the adatom is only metastable on the surface.", "r²SCAN+rVV10": -0.556, "PBEsol": -0.542, "RPBE": -0.421}, {"member": "Al", "r²SCAN+rVV10": -0.422, "PBEsol": -0.417, "RPBE": -0.3}, {"member": "Si", "r²SCAN+rVV10": -0.373, "PBEsol": -0.357, "RPBE": -0.257}, {"member": "Ti", "PBEsol": -0.531, "r²SCAN+rVV10": -0.571, "RPBE": -0.429}, {"member": "Mn", "PBEsol": -0.481, "r²SCAN+rVV10": -0.51, "RPBE": -0.369}, {"member": "Co", "PBEsol": -0.493, "r²SCAN+rVV10": -0.513, "RPBE": -0.359}, {"member": "Ni", "r²SCAN+rVV10": -0.552, "PBEsol": -0.533, "RPBE": -0.404}, {"member": "Zn", "r²SCAN+rVV10": -0.422, "PBEsol": -0.41, "RPBE": -0.303}, {"member": "Ge", "r²SCAN+rVV10": -0.334, "PBEsol": -0.316, "RPBE": -0.221}, {"member": "Ru", "PBEsol": -0.548, "r²SCAN+rVV10": -0.506, "RPBE": -0.411}, {"member": "Ag", "note": "Its own record lists a doubt, and the adatom is only metastable on the surface.", "r²SCAN+rVV10": -0.511, "PBEsol": -0.489, "RPBE": -0.352}, {"member": "In", "note": "Its own record lists a doubt, and the adatom is only metastable on the surface.", "r²SCAN+rVV10": -0.486, "PBEsol": -0.472, "RPBE": -0.353}, {"member": "Sn", "note": "Its own record lists a doubt, and the adatom is only metastable on the surface.", "r²SCAN+rVV10": -0.42, "PBEsol": -0.416, "RPBE": -0.293}, {"member": "Sb", "note": "Its own record lists a doubt, and the adatom is only metastable on the surface.", "r²SCAN+rVV10": -0.3, "PBEsol": -0.304, "RPBE": -0.193}, {"member": "Ta", "note": "Its own record lists a doubt.", "PBEsol": -0.475, "r²SCAN+rVV10": -0.513, "RPBE": -0.355}, {"member": "W", "PBEsol": -0.524, "r²SCAN+rVV10": -0.565, "RPBE": -0.461}, {"member": "Bi", "note": "Its own record lists a doubt, and the adatom is only metastable on the surface.", "r²SCAN+rVV10": -0.363, "PBEsol": -0.367, "RPBE": -0.253}], "agreement": {"margin": 0.02, "all methods": {"on_each_member's_sign": {"agree": 18, "disagree": 0}, "on_each_pair's_order": {"agree": 121, "disagree": 1, "too_close_to_tell": 31}}, "PBEsol against r²SCAN+rVV10": {"on_each_member's_sign": {"agree": 18, "disagree": 0}, "on_each_pair's_order": {"agree": 123, "disagree": 1, "too_close_to_tell": 29}, "mean_difference": 0.0146, "mean_absolute_difference_as_percent_of_the_mean_size": 4.3, "mean_absolute_difference_in_changes_between_members_as_percent_of_their_mean_size": 21.5}, "RPBE against r²SCAN+rVV10": {"on_each_member's_sign": {"agree": 18, "disagree": 0}, "on_each_pair's_order": {"agree": 123, "disagree": 0, "too_close_to_tell": 30}, "mean_difference": 0.129, "mean_absolute_difference_as_percent_of_the_mean_size": 27.8, "mean_absolute_difference_in_changes_between_members_as_percent_of_their_mean_size": 24.3}}}, {"quantity": "adsorption energy at the step's foot, in eV", "methods_and_checks": ["Plane-wave PAW in the DFT code. Sites and paths were searched on a learned potential that was corrected to each member's first method, and were converged in every semilocal one, while any hybrid's values are single points. The steps lie only four to six rows apart, and wider terraces weren't tried. That, the slab's thinness and its k-mesh can each move a small value by a large part of itself. An adsorption energy is from the clean slab and the free atom, and is negative where the atom binds. Against 26 measured adsorption energies of metal atoms, nearly all on metals, r²SCAN+rVV10's median error is 26% (0.53 eV; always guessing the measured median gives 15%), and it binds too strongly in 21. That misses our mark of 10%."], "members": [{"member": "none", "r²SCAN+rVV10": -3.867, "PBEsol": -3.801, "RPBE": -2.821}, {"member": "Mg", "note": "Its own record lists a doubt, and the adatom is only metastable on the surface.", "r²SCAN+rVV10": -3.993, "PBEsol": -3.934, "RPBE": -2.952}, {"member": "Al", "r²SCAN+rVV10": -3.844, "PBEsol": -3.795, "RPBE": -2.815}, {"member": "Si", "r²SCAN+rVV10": -3.806, "PBEsol": -3.747, "RPBE": -2.784}, {"member": "Ti", "PBEsol": -3.96, "r²SCAN+rVV10": -4.032, "RPBE": -2.987}, {"member": "Mn", "PBEsol": -3.873, "r²SCAN+rVV10": -3.95, "RPBE": -2.899}, {"member": "Co", "PBEsol": -3.87, "r²SCAN+rVV10": -3.924, "RPBE": -2.873}, {"member": "Ni", "r²SCAN+rVV10": -3.944, "PBEsol": -3.879, "RPBE": -2.896}, {"member": "Zn", "r²SCAN+rVV10": -3.846, "PBEsol": -3.787, "RPBE": -2.821}, {"member": "Ge", "r²SCAN+rVV10": -3.755, "PBEsol": -3.691, "RPBE": -2.733}, {"member": "Ru", "PBEsol": -3.918, "r²SCAN+rVV10": -3.921, "RPBE": -2.922}, {"member": "Ag", "note": "Its own record lists a doubt, and the adatom is only metastable on the surface.", "r²SCAN+rVV10": -3.92, "PBEsol": -3.846, "RPBE": -2.853}, {"member": "In", "note": "Its own record lists a doubt, and the adatom is only metastable on the surface.", "r²SCAN+rVV10": -3.909, "PBEsol": -3.848, "RPBE": -2.871}, {"member": "Sn", "note": "Its own record lists a doubt, and the adatom is only metastable on the surface.", "r²SCAN+rVV10": -3.836, "PBEsol": -3.784, "RPBE": -2.798}, {"member": "Sb", "note": "Its own record lists a doubt, and the adatom is only metastable on the surface.", "r²SCAN+rVV10": -3.704, "PBEsol": -3.663, "RPBE": -2.685}, {"member": "Ta", "note": "Its own record lists a doubt.", "PBEsol": -3.908, "r²SCAN+rVV10": -3.996, "RPBE": -2.922}, {"member": "W", "PBEsol": -3.949, "r²SCAN+rVV10": -4.009, "RPBE": -2.999}, {"member": "Bi", "note": "Its own record lists a doubt, and the adatom is only metastable on the surface.", "r²SCAN+rVV10": -3.763, "PBEsol": -3.72, "RPBE": -2.739}], "agreement": {"margin": 0.02, "all methods": {"on_each_member's_sign": {"agree": 18, "disagree": 0}, "on_each_pair's_order": {"agree": 128, "disagree": 2, "too_close_to_tell": 23}}, "PBEsol against r²SCAN+rVV10": {"on_each_member's_sign": {"agree": 18, "disagree": 0}, "on_each_pair's_order": {"agree": 129, "disagree": 2, "too_close_to_tell": 22}, "mean_difference": 0.0581, "mean_absolute_difference_as_percent_of_the_mean_size": 1.5, "mean_absolute_difference_in_changes_between_members_as_percent_of_their_mean_size": 17.2}, "RPBE against r²SCAN+rVV10": {"on_each_member's_sign": {"agree": 18, "disagree": 0}, "on_each_pair's_order": {"agree": 131, "disagree": 2, "too_close_to_tell": 20}, "mean_difference": 1.04, "mean_absolute_difference_as_percent_of_the_mean_size": 26.6, "mean_absolute_difference_in_changes_between_members_as_percent_of_their_mean_size": 20.2}}}]}